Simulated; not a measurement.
{"formula": "CaZn2P2", "space_group": "P-3m1", "property": "electric field gradients and quadrupole couplings", "method": {"name": "r²SCAN", "program": "dft", "known_error": "In our tests on 74 crystals, 83 quadrupole couplings of various elements lay typically 10% from the measured ones, and within 25% four times in five, though small ones can be far off."}, "notes": ["The gradients are for atoms at rest. Vzz is the tensor's principal value of largest size. A coupling is the size of eQVzz/h, for the isotope's tabulated quadrupole moment Q (Stone, IAEA, INDC(NDS)-0833, 2021).", "The remaining notes are on the crystal's structure and ground state.", "The gap in r²SCAN is typically 20 to 30% too narrow, by our tests."], "structure": {"cell": {"a": 4.014, "c": 6.811}, "sites": [["Ca", "1a", 0, 0, 0], ["Zn", "2d", "1/3", "2/3", 0.3668], ["P", "2d", "1/3", "2/3", 0.7366]], "relaxed_in": "r²SCAN", "starting_structure": "a measured one from the Crystallography Open Database"}, "values": {"sites": {"Ca": {"Vzz_1e21_V_per_m2": -0.073, "asymmetry": 0.0, "isotope": "43Ca", "quadrupole_coupling_size_MHz": 0.073, "highest_NQR_line_MHz": 0.016}, "Zn": {"Vzz_1e21_V_per_m2": 1.62, "asymmetry": 0.0, "Vzz_axis": "along c (towards a neighbouring P)", "isotope": "67Zn", "quadrupole_coupling_size_MHz": 4.77, "highest_NQR_line_MHz": 1.43}, "P": {"Vzz_1e21_V_per_m2": -0.74, "asymmetry": 0.0}}}, "ground_state": {"method": "r²SCAN", "program": "dft", "energy_above_hull_meV_per_atom": 0, "magnetic_order": "none"}, "run_times": {"this_property": ["r²SCAN single point with electric field gradients (5 atoms, 450 k-points): 6 s on 4 vCPUs (Intel Xeon)."]}}